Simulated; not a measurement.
{"material": "amorphous SiO₂/largely crystalline HfO₂ with an oxide layer of 75% Sr and 25% Mo", "family": "dipole layers between amorphous silica and largely crystalline hafnia", "design": {"dopant": "Sr", "codopant": "Mo", "share": 25}, "added_cations_1e14_per_cm2": {"Mo": 1.81, "Sr": 5.44}, "method": "Learned potentials made this structure. NEP89 quenched the two films, and PET-MAD relaxed them, and then, with every mass set to 25 u, melted the middle of the stack at 5000 K, held it at 3200 K for 4.5 ps, cooled it to 1400 K in 9 ps and then to 100 K, and relaxed it. r²SCAN at 500 eV (PAW, Γ point, dipole correction) then relaxed it for up to 12 steps, towards 0.12 eV/Å. Atoms tagged 0 stayed where the potentials put them, and those tagged 2 moved as one body. The undoped stacks' and crystalline oxides' values were calculated beforehand in the DFT code, with the same PAW files. A threshold shift is the vacuum step of a blank, which is the same stack with a layer of HfO₂, less this stack's.", "check_against_measurements": "This method missed its check: for six elements, differences between mean shifts were 0.32 V off, where 0.25 was allowed and predicting no change gives 0.44. That supports a large change's direction, and not its size. The other quantities are unchecked. No measured shift was compared for Mo. Measured with Sr alone, in other stacks: the most negative of five caps of unknown dose (Kirsch et al., Applied Physics Letters, 2008), whose shifts were 0.25 to 0.6 V in size (Sivasubramani et al., VLSI Symposium 2007).", "limits": "There is no silicon channel, gate metal or fixed charge, and the layer was put at the interface by hand. The potentials have no explicit long-range electrostatics. PET-MAD's energies favour large dipoles more than r²SCAN's do, so it probably exaggerates differences between layers. The slab's free faces can set its gap. The melt's height is fixed by an assumed volume for each oxide, which the added thickness mostly repeats.", "note": "This is one small glass. Its step scatters from glass to glass by 0.6 to 1.2 V, depending on the layer, so only the mean of many is a prediction. A state's shares are as the DFT code divides it among the atoms, and another division would give other shares.", "zero_of_the_shifts": "The blank only adds HfO₂ to HfO₂, which should shift nothing, yet its vacuum step lies 0.26 ± 0.05 V from that of the stack with no layer, for an unknown cause. So the zero of these shifts is unsure by about that much, and those from the blank were mostly more negative than the measured ones.", "threshold_shift_of_all_cells_V": {"mean": -0.851, "standard_error": 0.081, "cells": 127, "mean_from_the_stack_with_no_layer": -0.588}, "r2SCAN": {"vacuum_step_hafnia_less_silica_eV": -1.523, "slab_gap_eV": 3.074, "highest_filled_state_shares": {"Si": 0.04, "O": 0.94, "Hf": 0.0, "Sr": 0.01, "Mo": 0.01}, "lowest_empty_state_shares": {"Si": 0.0, "O": 0.42, "Hf": 0.04, "Sr": 0.01, "Mo": 0.53}, "threshold_shift_V": -0.343, "largest_force_left_eV_per_angstrom": 0.1, "dopants": {"Mo": {"effective_coordination_number": 3.81, "oxygen_bond_angstrom": 1.765, "share_of_its_oxygens_on_Si": 0.12, "share_of_its_oxygens_on_Hf": 0.25}, "Sr": {"effective_coordination_number": 5.27, "oxygen_bond_angstrom": 2.522, "share_of_its_oxygens_on_Si": 0.58, "share_of_its_oxygens_on_Hf": 0.25}}, "Si_O_Si_bridges": 43, "oxygens_on_one_Si": 10, "O_O_bonds": 0}, "structure_from_the_learned_potentials": {"cell_angstrom": [10.5, 10.5, 30.0], "elements": "Si O O O O Si O Si O O O O O O O O Si O O O O Si Si O Si Si Si Si O O O O O O O O O Si O O O Si Si O O O Si O Si Si Si Si O O Si O O O O O O O Si Si O O Si Si O Si O O O O O O O Hf O O O O O O Hf Hf Hf Hf Hf Hf Hf O O Hf Hf Hf Hf Hf Hf Hf Hf Hf Hf O O O O O Hf O O O Hf O O Hf O O O O O O O O O O O O O Hf O O Hf O O O O O Hf O O O O O O O O Sr O O O O Sr O Mo O O Mo Sr O Sr Sr Sr O", "tags": "00000110011001011111111110001000100000011011111001110100100101001111111022111212111212111222212111111221221221112122111222122212221122221112211211111111111111111111", "positions_angstrom": [[9.438, 1.567, 7.576], [3.667, 6.087, 7.736], [10.252, 8.343, 5.956], [7.912, 2.169, 7.729], [0.241, 3.894, 8.857], [9.19, 9.288, 11.898], [6.708, 3.648, 11.389], [0.986, 3.529, 7.484], [6.335, 0.138, 7.491], [5.958, 7.127, 12.398], [2.204, 10.39, 13.377], [3.45, 8.221, 9.259], [4.907, 9.695, 5.599], [1.027, 1.511, 11.462], [9.073, 8.654, 8.455], [3.094, 4.705, 12.434], [1.707, 5.619, 12.351], [6.496, 1.088, 11.672], [1.029, 5.447, 10.833], [5.168, 10.042, 13.349], [9.996, 9.389, 13.272], [6.054, 7.584, 10.867], [8.113, 4.093, 12.13], [7.636, 9.358, 12.22], [10.244, 4.976, 9.974], [6.342, 1.71, 7.846], [2.511, 9.424, 8.669], [1.383, 8.343, 6.159], [0.109, 1.253, 14.049], [2.467, 2.821, 7.606], [5.47, 8.047, 7.539], [5.261, 2.635, 7.03], [7.923, 5.581, 12.767], [9.355, 0.16, 6.796], [1.267, 4.969, 6.81], [10.402, 2.577, 6.72], [9.43, 6.233, 9.196], [3.481, 10.419, 6.011], [10.253, 1.352, 8.97], [1.695, 10.167, 9.855], [5.166, 6.621, 9.892], [2.72, 5.62, 6.489], [1.413, 1.21, 13.027], [9.193, 4.204, 10.918], [5.868, 2.015, 9.373], [10.259, 9.562, 15.69], [3.668, 3.252, 12.868], [7.583, 8.795, 6.21], [6.082, 9.27, 6.675], [5.815, 2.369, 10.958], [6.188, 10.086, 12.15], [8.944, 7.636, 9.686], [2.229, 6.995, 5.725], [9.583, 10.477, 10.894], [9.071, 9.065, 6.867], [2.196, 9.582, 5.44], [0.668, 5.231, 13.515], [1.453, 8.596, 7.765], [3.56, 4.339, 5.823], [7.413, 7.574, 10.069], [3.37, 10.364, 7.651], [9.703, 7.995, 11.072], [4.518, 7.212, 8.548], [3.714, 2.834, 6.51], [8.164, 0.422, 14.762], [7.826, 7.674, 14.442], [9.646, 10.473, 14.478], [7.024, 6.64, 13.583], [2.276, 2.508, 13.467], [0.387, 0.651, 10.26], [4.273, 2.566, 11.472], [3.457, 1.497, 5.58], [0.285, 9.766, 22.533], [3.79, 1.992, 22.741], [0.153, 8.816, 18.77], [7.325, 0.558, 18.606], [0.957, 0.734, 19.35], [7.288, 0.52, 24.122], [0.844, 6.159, 19.547], [7.284, 9.765, 22.535], [3.879, 3.444, 18.686], [5.496, 8.489, 20.921], [2.067, 3.571, 20.734], [5.536, 6.926, 24.553], [7.267, 4.321, 20.422], [3.788, 0.518, 24.12], [8.948, 1.85, 18.882], [7.321, 9.758, 20.258], [1.97, 7.687, 18.907], [2.036, 8.357, 23.018], [9.037, 3.11, 23.037], [9.035, 4.484, 24.506], [2.038, 1.67, 24.557], [0.757, 10.203, 17.318], [5.537, 8.356, 23.017], [0.062, 9.792, 20.491], [2.136, 2.253, 18.652], [5.559, 1.758, 18.743], [5.344, 7.341, 19.132], [3.942, 4.556, 20.341], [3.957, 9.923, 20.457], [7.286, 5.776, 24.132], [3.786, 5.777, 24.131], [5.685, 0.484, 20.478], [9.036, 6.925, 24.552], [5.535, 9.731, 24.484], [7.21, 3.07, 18.857], [2.034, 4.484, 24.506], [5.538, 3.108, 23.038], [4.98, 8.452, 15.726], [3.581, 1.028, 19.35], [2.016, 8.828, 20.762], [0.286, 5.776, 24.13], [5.861, 5.698, 20.164], [3.784, 4.516, 22.552], [0.287, 0.52, 24.12], [9.006, 0.603, 20.455], [3.438, 6.346, 19.66], [2.024, 1.284, 16.921], [0.285, 4.518, 22.551], [5.536, 4.484, 24.506], [7.287, 4.518, 22.551], [3.884, 8.741, 18.858], [0.287, 1.995, 22.742], [9.039, 9.729, 24.485], [2.035, 6.926, 24.551], [4.704, 2.96, 14.046], [3.787, 7.24, 22.736], [0.286, 7.239, 22.734], [9.037, 8.355, 23.018], [10.373, 5.918, 16.628], [9.054, 3.356, 20.912], [2.038, 3.108, 23.037], [9.038, 1.668, 24.559], [7.286, 7.239, 22.734], [7.288, 1.994, 22.743], [9.655, 0.991, 17.324], [5.528, 3.275, 20.905], [0.232, 4.514, 20.303], [5.539, 1.669, 24.56], [2.038, 9.731, 24.486], [7.684, 6.623, 16.974], [8.971, 8.586, 20.946], [3.782, 9.765, 22.532], [3.093, 6.381, 15.291], [6.937, 8.449, 18.767], [5.422, 1.396, 16.872], [0.795, 7.448, 14.715], [8.787, 5.29, 19.246], [1.936, 8.513, 17.063], [4.966, 6.23, 17.408], [8.524, 3.161, 13.348], [3.874, 0.652, 15.131], [2.075, 7.157, 12.594], [8.859, 5.452, 17.369], [8.46, 3.942, 16.523], [5.51, 9.146, 10.901], [4.716, 6.734, 15.714], [6.852, 2.511, 14.973], [0.247, 3.265, 18.724], [3.255, 8.938, 11.918], [10.408, 3.568, 14.843], [7.45, 9.218, 16.383], [5.905, 5.857, 14.6]]}, "structure_after_r2SCAN": {"cell_angstrom": [10.5, 10.5, 30.0], "elements": "Si O O O O Si O Si O O O O O O O O Si O O O O Si Si O Si Si Si Si O O O O O O O O O Si O O O Si Si O O O Si O Si Si Si Si O O Si O O O O O O O Si Si O O Si Si O Si O O O O O O O Hf O O O O O O Hf Hf Hf Hf Hf Hf Hf O O Hf Hf Hf Hf Hf Hf Hf Hf Hf Hf O O O O O Hf O O O Hf O O Hf O O O O O O O O O O O O O Hf O O Hf O O O O O Hf O O O O O O O O Sr O O O O Sr O Mo O O Mo Sr O Sr Sr Sr O", "tags": "00000110011001011111111110001000100000011011111001110100100101001111111022111212111212111222212111111221221221112122111222122212221122221112211211111111111111111111", "positions_angstrom": [[9.438, 1.567, 7.576], [3.667, 6.087, 7.736], [10.252, 8.343, 5.956], [7.912, 2.169, 7.729], [0.241, 3.894, 8.857], [9.238, 9.276, 11.9], [6.725, 3.669, 11.343], [0.986, 3.529, 7.484], [6.335, 0.138, 7.491], [5.874, 7.16, 12.365], [2.277, 10.4, 13.183], [3.45, 8.221, 9.259], [4.907, 9.695, 5.599], [1.098, 1.632, 11.376], [9.073, 8.654, 8.455], [3.115, 4.665, 12.41], [1.719, 5.562, 12.345], [6.554, 1.108, 11.693], [1.056, 5.475, 10.816], [5.251, 10.037, 13.368], [10.003, 9.236, 13.293], [6.062, 7.613, 10.84], [8.11, 4.14, 12.107], [7.679, 9.354, 12.204], [10.259, 4.986, 9.971], [6.342, 1.71, 7.846], [2.511, 9.424, 8.669], [1.383, 8.343, 6.159], [0.145, 1.187, 13.908], [2.467, 2.821, 7.606], [5.47, 8.047, 7.539], [5.261, 2.635, 7.03], [7.908, 5.67, 12.644], [9.355, 0.16, 6.796], [1.267, 4.969, 6.81], [10.402, 2.577, 6.72], [9.43, 6.233, 9.196], [3.481, 10.419, 6.011], [10.253, 1.352, 8.97], [1.7, 10.175, 9.848], [5.178, 6.63, 9.884], [2.72, 5.62, 6.489], [1.467, 1.223, 12.917], [9.231, 4.204, 10.932], [5.874, 1.987, 9.379], [10.642, 9.523, 15.566], [3.705, 3.23, 12.876], [7.583, 8.795, 6.21], [6.082, 9.27, 6.675], [5.849, 2.368, 10.956], [6.239, 10.097, 12.141], [8.955, 7.637, 9.677], [2.229, 6.995, 5.725], [9.677, 10.528, 10.999], [9.071, 9.065, 6.867], [2.196, 9.582, 5.44], [0.653, 5.131, 13.464], [1.453, 8.596, 7.765], [3.56, 4.339, 5.823], [7.431, 7.566, 10.077], [3.37, 10.364, 7.651], [9.748, 8.021, 11.027], [4.518, 7.212, 8.548], [3.714, 2.834, 6.51], [8.348, 0.332, 14.883], [7.588, 7.62, 14.505], [9.801, 10.371, 14.468], [6.927, 6.6, 13.525], [2.313, 2.486, 13.476], [0.43, 0.689, 10.254], [4.315, 2.542, 11.49], [3.457, 1.497, 5.58], [0.285, 9.334, 22.526], [3.79, 1.56, 22.734], [0.19, 8.413, 18.768], [7.321, 0.184, 18.654], [1.046, 0.334, 19.459], [7.288, 0.087, 24.115], [0.823, 5.744, 19.547], [7.284, 9.333, 22.528], [3.924, 3.038, 18.694], [5.488, 8.063, 20.919], [2.078, 3.175, 20.721], [5.536, 6.494, 24.546], [7.278, 3.945, 20.396], [3.788, 0.086, 24.114], [8.948, 1.448, 18.969], [7.322, 9.336, 20.263], [1.981, 7.25, 18.876], [2.037, 7.925, 23.011], [9.037, 2.678, 23.03], [9.035, 4.052, 24.5], [2.038, 1.237, 24.55], [0.849, 9.862, 17.368], [5.537, 7.924, 23.01], [0.078, 9.352, 20.486], [2.156, 1.882, 18.73], [5.57, 1.362, 18.756], [5.352, 6.941, 19.111], [3.972, 4.153, 20.331], [3.954, 9.505, 20.451], [7.286, 5.344, 24.125], [3.786, 5.344, 24.124], [5.681, 0.054, 20.487], [9.036, 6.493, 24.546], [5.535, 9.298, 24.478], [7.224, 2.696, 18.839], [2.034, 4.052, 24.499], [5.538, 2.676, 23.031], [4.743, 8.141, 15.559], [3.616, 0.62, 19.341], [2.029, 8.354, 20.773], [0.286, 5.343, 24.124], [5.841, 5.303, 20.184], [3.785, 4.084, 22.545], [0.288, 0.087, 24.114], [9.019, 0.163, 20.492], [3.458, 5.873, 19.476], [2.055, 0.982, 16.978], [0.286, 4.085, 22.544], [5.536, 4.052, 24.499], [7.287, 4.086, 22.544], [3.882, 8.328, 18.85], [0.287, 1.562, 22.735], [9.04, 9.297, 24.479], [2.035, 6.493, 24.544], [4.726, 2.918, 14.067], [3.787, 6.808, 22.729], [0.286, 6.807, 22.727], [9.037, 7.923, 23.011], [10.772, 5.359, 16.706], [9.038, 2.916, 20.905], [2.039, 2.676, 23.03], [9.038, 1.236, 24.552], [7.286, 6.807, 22.728], [7.289, 1.562, 22.736], [9.669, 0.488, 17.482], [5.547, 2.861, 20.891], [0.214, 4.105, 20.318], [5.54, 1.237, 24.553], [2.038, 9.299, 24.479], [8.427, 6.735, 17.01], [8.974, 8.144, 20.942], [3.782, 9.332, 22.526], [3.115, 5.851, 15.481], [6.904, 8.089, 18.742], [5.483, 1.018, 16.86], [0.919, 7.205, 14.847], [8.805, 4.932, 19.297], [1.939, 8.103, 17.064], [5.36, 5.981, 17.287], [8.468, 3.236, 13.366], [3.837, 0.634, 15.064], [2.125, 7.072, 12.711], [9.174, 5.27, 17.44], [8.438, 3.969, 16.493], [5.556, 9.19, 10.872], [4.728, 6.414, 15.655], [6.894, 2.395, 14.965], [0.229, 2.851, 18.756], [3.339, 8.802, 11.947], [10.421, 3.475, 14.803], [7.268, 9.162, 16.375], [5.843, 5.64, 14.402]]}, "run_times": ["melt and quench of 2 cells with the learned potential PET-MAD, 64 runs (164 atoms): 2,013 to 4,847 s each on 4 vCPUs (AMD EPYC, Intel Xeon).", "r²SCAN relaxation, 128 runs (164 atoms): 104 to 1,006 s each on 16 vCPUs (AMD EPYC, Intel Xeon).", "HSE06 single point, 4 runs (164 atoms): 482 to 941 s each on 16 vCPUs (AMD EPYC, Intel Xeon)."]}